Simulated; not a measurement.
{"formula": "CaSc3(BO3)4", "space_group": "R32", "property": "a calculation that gave no result", "of": {"calculation": "magnetocrystalline anisotropy", "settings": {"functional": "r2SCAN", "self-consistent": false}}, "method": {"name": "magnetocrystalline anisotropy, for the crystal as relaxed in r²SCAN", "program": "dft"}, "notes": ["The remaining notes are on the crystal's structure and ground state.", "Without a U, r²SCAN can turn an insulating oxide or halide with moments into a metal.", "r²SCAN can give a metal moments that are too large, or that the real one lacks, and can choose the wrong order."], "caution": "The crystal's structure or ground state is in some doubt; see the notes after the results.", "structure": {"cell": {"a": 9.787, "c": 7.964}, "sites": [["Ca", "3a", 0, 0, 0], ["Sc", "9d", 0.5478, 0, 0], ["B", "3b", 0, 0, 0.5], ["B", "9e", 0.4501, 0, 0.5], ["O", "9e", 0.5906, 0, 0.5], ["O", "9e", 0.86, 0, 0.5], ["O", "18f", 0.0199, 0.2119, 0.1825]], "relaxed_in": "r²SCAN", "starting_structure": "a calculated one from the Alexandria database"}, "ground_state": {"method": "r²SCAN", "program": "dft", "energy_above_hull_meV_per_atom": 54, "magnetic_order": "ferromagnetic", "kind_of_order_is_decided_in_this_method": false}, "notes_on_the_results": {"notes": ["The anisotropy is not settled, since in r²SCAN the moments shrink to 0.07 μB or less, from 0.07 in the ground state.", "The remaining notes are on the crystal's structure and ground state.", "The magnetic order is undecided, since no order with opposed spins was tried.", "The ground state's Fermi level lies about 0.2 eV below a gap of about 5.0 eV, with 1 hole between them for every 20 atoms. A functional without exact exchange, or a high symmetry, can spread out a carrier that the real crystal traps."]}, "run_times": {"this_calculation": ["r²SCAN single point with force-theorem magnetic anisotropy (20 atoms, 176 k-points, spin-polarised): 67 s on 16 vCPUs (AMD EPYC)."]}}